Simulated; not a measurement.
{"formula": "Co5RhSe12", "space_group": "C2/m", "property": "band gap", "method": {"name": "HSE06, without phonons or spin–orbit coupling", "program": "dft", "known_error": "In our tests HSE06 closed several narrow gaps, of up to 0.3 eV, and an optical one of 0.75 eV. A zero can also be false where the real crystal has a lower symmetry."}, "notes": ["The calculation keeps the crystal's symmetry, so it could miss a gap that needs orbitals or charges to order, or atoms to pair."], "structure": {"cell": {"a": 5.981, "b": 10.345, "c": 10.954, "beta": 100.52}, "sites": [["Co", "2a", 0, 0, 0], ["Co", "4g", 0, 0.3303, 0], ["Co", "4h", 0, 0.167, 0.5], ["Rh", "2d", 0, 0.5, 0.5], ["Se", "4i", 0.1114, 0, 0.3778], ["Se", "4i", 0.2954, 0, 0.8843], ["Se", "8j", 0.2069, 0.1661, 0.1181], ["Se", "8j", 0.1332, 0.3264, 0.3775]], "relaxed_in": "r²SCAN+rVV10", "starting_structure": "a calculated one from the Alexandria database"}, "values": {"band_gap_eV": 0.0}, "ground_state": {"method": "r²SCAN+rVV10", "program": "dft", "energy_above_hull_meV_per_atom": 80, "band_gap_eV": 0.0, "magnetic_order": "none"}, "run_times": {"this_property": ["HSE06 single point with band energies (18 atoms, 42 k-points, bands at 11 k-points): 49 s on 16 vCPUs (AMD EPYC).", "HSE06 single point (18 atoms, 42 k-points): 95 s on 16 vCPUs (Intel Xeon).", "Together these used 38 vCPU-minutes."]}}